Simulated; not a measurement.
{"formula": "RbTl3Cr2Cl9", "space_group": "P-3m1", "property": "electric field gradients and quadrupole couplings", "method": {"name": "r²SCAN+U+rVV10 (U = 1 eV on Cr)", "program": "dft", "known_error": "In our tests on 74 crystals, none a known magnet or with a U, 83 quadrupole couplings lay typically 10% from the measured ones, but small ones can be far off, and in four salts with nearly degenerate d orbitals Fe's Mössbauer splittings were mostly 1.6 to 3 times too large."}, "notes": ["The gradients are for atoms at rest. Vzz is the tensor's principal value of largest size. A coupling is the size of eQVzz/h, for the isotope's tabulated quadrupole moment Q (Stone, IAEA, INDC(NDS)-0833, 2021). A site's number counts its element's sites in the structure's order.", "Spin–orbit coupling is left out, which can move the gradients at and beside Tl. In our tests it moved some heavy elements' by next to nothing, and Bi's in Bi₂Se₃ by over half.", "We haven't compared a gradient at Tl1 and Tl2 with measurement, so the known error doesn't cover it.", "The remaining notes are on the crystal's structure and ground state.", "In our tests on five chlorides and bromides, the gap in r²SCAN with a U was up to 1.5 eV too narrow.", "r²SCAN+U+rVV10 can choose the wrong magnetic order, or give one to a crystal that really has none."], "caution": "The crystal's structure or ground state is in some doubt; see the notes after the results.", "values": {"sites": {"Rb": {"Vzz_1e21_V_per_m2": -5.42, "asymmetry": 0.11, "isotope": "87Rb", "quadrupole_coupling_size_MHz": 17.5, "highest_NQR_line_MHz": 8.76}, "Tl1": {"Vzz_1e21_V_per_m2": -3.73, "asymmetry": 0.13}, "Tl2": {"Vzz_1e21_V_per_m2": 3.5, "asymmetry": 0.34}, "Cr": {"Vzz_1e21_V_per_m2": -5.52, "asymmetry": 0.03, "isotope": "53Cr", "quadrupole_coupling_size_MHz": 20.0, "highest_NQR_line_MHz": 10.0}, "Cl1": {"Vzz_1e21_V_per_m2": 12.2, "asymmetry": 0.3, "Vzz_axis": "towards a neighbouring Cr", "isotope": "35Cl", "quadrupole_coupling_size_MHz": 24.0, "highest_NQR_line_MHz": 12.2}, "Cl2": {"Vzz_1e21_V_per_m2": 9.89, "asymmetry": 0.2, "Vzz_axis": "towards a neighbouring Cr", "isotope": "35Cl", "quadrupole_coupling_size_MHz": 19.5, "highest_NQR_line_MHz": 9.84}}}, "structure": {"cell": {"a": 6.937, "c": 10.396}, "sites": [["Rb", "1a", 0, 0, 0], ["Tl", "1b", 0, 0, 0.5], ["Tl", "2d", "1/3", "2/3", 0.2533], ["Cr", "2d", "1/3", "2/3", 0.6449], ["Cl", "3f", 0.5, 0, 0.5], ["Cl", "6i", 0.1694, 0.8306, 0.766]], "relaxed_in": "r²SCAN+U+rVV10 (U = 1 eV on Cr)", "starting_structure": "a calculated one from the Alexandria database"}, "ground_state": {"method": "r²SCAN+U+rVV10", "program": "dft", "energy_above_hull_meV_per_atom": 65, "magnetic_order": "ferromagnetic", "kind_of_order_is_decided_in_this_method": false}, "notes_on_the_results": {"notes": ["By Löwdin's projections, Cl1's p orbital along the axis of Vzz holds 1.72 electrons, and the two across it 1.86 each on average; Cl2's p orbital along the axis of Vzz holds 1.73 electrons, and the two across it 1.89 each on average. These counts move charge from anions to cations, so they compare only between sites with like neighbours, and to about 0.03 electron. In our tests an imbalance of under 0.2 electron followed the gradient poorly.", "The gradients are those of the magnetic state, whose order, uneven filling of the orbitals or slight distortion can give a site a gradient or an asymmetry that the structure's symmetry forbids. Where it makes a site's atoms differ, the largest is given. Vzz runs from +6.83 to +9.89 at Cl2. An NQR line leaves out the hyperfine field of that order, which would split it.", "The remaining notes are on the crystal's structure and ground state.", "The magnetic order is undecided, since the lowest states are too close to rank with confidence.", "In its magnetic order, a distortion strains the crystal by up to 1.1% and shifts atoms by up to 0.06 Å, which is averaged out in the structure that is given.", "The electrons with a U may settle in several states, and this is the lowest that a search found in this cell."]}, "run_times": {"this_property": ["r²SCAN+U+rVV10 single point with electric field gradients (15 atoms, 96 k-points, spin-polarised): 57 s on 16 vCPUs (Intel Xeon).", "r²SCAN+U+rVV10 single point (15 atoms, 96 k-points, spin-polarised): 71 s on 16 vCPUs (Intel Xeon).", "Together these used 34 vCPU-minutes."]}}